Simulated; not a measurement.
{"formula": "Zn2MoC6O8N6H4", "space_group": "I-42m", "property": "a calculation that gave no result", "of": {"calculation": "the vibrations' shifts with pressure"}, "method": {"name": "the vibrations' shifts with pressure, for the crystal as relaxed in r²SCAN+rVV10", "program": "dft"}, "notes": ["The remaining notes are on the crystal's structure and ground state.", "The gap in r²SCAN+rVV10 is typically 20 to 30% too narrow, by our tests."], "caution": "The crystal's structure or ground state is in some doubt; see the notes after the results.", "structure": {"cell": {"a": 13.577, "c": 9.349}, "sites": [["Zn", "8f", 0.3052, 0, 0], ["Mo", "4d", 0, 0.5, 0.25], ["C", "8i", 0.1655, 0.1655, 0.0029], ["C", "16j", 0.1621, 0.2345, 0.7986], ["O", "16j", 0.0424, 0.4017, 0.1433], ["O", "16j", 0.0744, 0.1881, 0.2034], ["N", "8i", 0.141, 0.141, 0.1456], ["N", "16j", 0.1188, 0.2357, 0.9294], ["H", "16j", 0.1392, 0.2842, 0.7149]], "relaxed_in": "r²SCAN+rVV10", "starting_structure": "a measured one from the Crystallography Open Database"}, "ground_state": {"method": "r²SCAN+rVV10", "program": "dft", "energy_above_hull_meV_per_atom": 407, "magnetic_order": "none"}, "notes_on_the_results": {"notes": ["No shifts with pressure are given, since the structure rearranges, with atoms moving by up to 0.19 Å.", "The remaining notes are on the crystal's structure and ground state.", "The crystal's relaxation moved far from the starting structure.", "Its volume ends 7% smaller and its cell's c ends 7% shorter than in the measured structure from which it began."]}, "run_times": {"this_calculation": ["r²SCAN+rVV10 relaxation in a fixed cell, 5 runs (54 atoms, 45 k-points): from 41 s (4 steps) to 1.8 min (8 steps) on 16 vCPUs (AMD EPYC), summing to 6.1 min."]}}